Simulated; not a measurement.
{"formula": "Cs4Cd2PbSn", "space_group": "Amm2", "property": "relaxed structure and formation energy", "method": {"name": "r²SCAN", "program": "dft", "known_error": "On alloys and other crystals with few anions or none in our tests, it missed measured formation enthalpies by 0.05 eV per atom and volumes by 1.5% on average. Its competing phases and elements may have used any of our builds. Put on one zero, their energies agreed within 0.13 meV per atom in nine of ten, but about one magnetic run in fifty ended in another state."}, "notes": ["A learned potential took the relaxation's first steps, and DFT finished it. No distortion of lower symmetry was looked for, except any that an order of spins or orbitals brings, so the crystal may be unstable against one.", "The values with spin–orbit coupling rest on a further run, with no atom moved. All the others leave it out.", "The hull is built from a list of measured and predicted phases of these elements, in the same method. Most of those were relaxed by a learned potential and then loosely by DFT, which in a few left the potential's cell as it was.", "Without spin–orbit coupling, which lowers free atoms of Tl, Pb, Bi and Po, the cohesive energy is too high.", "A label such as Cs1 counts that element's sites, in the structure's order.", "The formation energy is relative to bcc Cs, hcp Cd, fcc Pb and grey Sn.", "Our list of phases has no other structure of this formula, so none was compared.", "Without spin–orbit coupling, the gap in r²SCAN of a compound of Pb, Bi or Po can be far wider than the real one, as it is in PbTe and Bi₂Te₃."], "caution": "Some of these results are doubtful; see the notes after them.", "structure": {"cell": {"a": 7.077, "b": 12.129, "c": 8.837}, "sites": [["Cs", "4d", 0, 0.1669, 0], ["Cs", "4e", 0.5, 0.1686, 0.2993], ["Cd", "4c", 0.2522, 0, 0.6533], ["Pb", "2a", 0, 0, 0.4038], ["Sn", "2b", 0.5, 0, 0.8971]], "relaxed_in": "r²SCAN", "before_relaxation": {"source": "a calculated one from the Open Quantum Materials Database", "space_group": "Amm2", "cell": {"a": 7.13, "b": 12.064, "c": 8.895}, "sites": [["Cs", "4d", 0, 0.1691, 0], ["Cs", "4e", 0.5, 0.1697, 0.2981], ["Cd", "4c", 0.2519, 0, 0.6516], ["Pb", "2a", 0, 0, 0.3981], ["Sn", "2b", 0.5, 0, 0.898]]}}, "values": {"formation_energy_eV_per_atom": -0.293, "energy_above_hull_meV_per_atom": 0, "cohesive_energy_eV_per_atom": 1.66, "band_gap_eV": 0.45, "gap_is_direct": true, "least_direct_gap_eV": 0.45, "density_g_per_cm3": 4.74, "volume_Å3_per_atom": 47.41, "magnetic_order": "none", "formation_energy_with_spin_orbit_eV_per_atom": -0.3, "band_gap_with_spin_orbit_eV": 0.45, "least_direct_gap_with_spin_orbit_eV": 0.45, "dimensions_of_bonding": 3, "is_polar": true, "nearest_neighbours_Å": {"Cd–Sn": 2.78, "Cd–Pb": 2.84, "Cs–Cs": 4.05}, "neighbours": {"Cs1": "7 Cs at 4.05 to 4.86 Å, 4 Cd (2 at 4.08 and 2 at 4.62 Å), 2 Pb at 4.10 and 4.13 Å and 2 Sn at 4.18 Å", "Cs2": "7 Cs at 4.09 to 4.84 Å, 2 Sn at 4.10 and 4.11 Å, 4 Cd (2 at 4.13 and 2 at 4.57 Å) and 2 Pb at 4.19 Å", "Cd": "1 Sn at 2.78 Å, 1 Pb at 2.84 Å (Sn–Cd–Pb 180°), 2 Cd at 3.51 and 3.57 Å and 8 Cs at 4.08 to 4.62 Å", "Pb": "2 Cd at 2.84 Å (78° apart) and 8 Cs (2 at 4.10, 2 at 4.13 and 4 at 4.19 Å)", "Sn": "2 Cd at 2.78 Å (78° apart) and 8 Cs (2 at 4.10, 2 at 4.11 and 4 at 4.18 Å)"}, "lowest_mixture_of_other_formulas": [{"formula": "Cs2CdPb", "space_group": "Cmcm", "share_of_atoms": 0.5, "formation_energy_eV_per_atom": -0.286, "structure_is_by_analogy": true}, {"formula": "Cs2CdSn", "space_group": "Cmcm", "share_of_atoms": 0.5, "formation_energy_eV_per_atom": -0.301, "structure_is_by_analogy": true}], "energy_above_that_mixture_meV_per_atom": 0}, "notes_on_the_results": {"notes": ["With a gap as narrow as this crystal's, r²SCAN can put the wrong valley lowest, as it does in Ge.", "No moments survive from a start with parallel spins.", "The band gap is direct, at Γ.", "Spin–orbit coupling changes the gap by at most a third, and on average narrows the direct gaps by under a third of the least one, so the bands are taken not to be inverted by it."]}, "run_times": {"relaxation_and_ground_state": ["The learned potential PET-MAD, first guess at the structure, which DFT may not use (8 atoms): 11 s on 4 vCPUs (AMD EPYC).", "r²SCAN single point, 3 runs (8 atoms): from 11 s (36 k-points) to 20 s (36 k-points, spin-polarised) on 4 vCPUs, summing to 43 s.", "r²SCAN relaxation (8 atoms, 48 k-points, 6 steps): 39 s on 4 vCPUs (Intel Xeon).", "r²SCAN relaxation (8 atoms, 120 k-points, 4 steps): 13 s on 16 vCPUs (Intel Xeon).", "r²SCAN single point with band energies (8 atoms, 72 k-points, bands at 63 k-points): 14 s on 16 vCPUs (Intel Xeon).", "r²SCAN single point with band energies (8 atoms, 72 k-points, bands at 4 k-points): 12 s on 4 vCPUs (Intel Xeon).", "r²SCAN+SOC single point with band energies, 2 runs (8 atoms, 36 k-points): 12 s (bands at 10 k-points) and 24 s (with a search for the band edges over many further k-points) on 16 vCPUs.", "Together these used 24 vCPU-minutes."]}}